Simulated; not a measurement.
{"material": "amorphous SiO₂/largely crystalline HfO₂ with an oxide layer of Pm, at 10.9×10¹⁴ cations/cm²", "family": "thinner and thicker dipole layers between amorphous silica and largely crystalline hafnia", "design": {"dopant": "Pm", "codopant": null, "share": 50, "cations": 12}, "added_cations_1e14_per_cm2": {"Pm": 10.88}, "method": "Learned potentials made this structure. NEP89 quenched the two films, and PET-MAD relaxed them, and then, with every mass set to 25 u, melted the middle of the stack at 5000 K, held it at 3200 K for 4.5 ps, cooled it to 1400 K in 9 ps and then to 100 K, and relaxed it. r²SCAN in our DFT code at 500 eV (PAW, Γ point, dipole correction) then relaxed it for up to 12 steps, towards 0.12 eV/Å. Atoms tagged 0 stayed where the potentials put them, and those tagged 2 moved as one body. The undoped stacks' and crystalline oxides' values were calculated beforehand in our DFT code, with the same PAW files. A threshold shift is the vacuum step of a blank, which is the same stack with a layer of HfO₂, less this stack's. The learned potential is poor for open 4f shells, so it melted La in place of Pm, and only the DFT relaxation tells the two apart. There Pm is trivalent, with its 4f electrons held in the core, so their levels are left out of the gap. The blank's layer has as many cations as this one. What HSE06 adds to the blank is taken from a blank with eight. No cell was tested for whether bonds still join the silica to the hafnia.", "check_against_measurements": "At this dose the method failed its check. With La, Al and Y, mean shifts from the blank were 0.37 V off, where predicting no shift gives 0.29, though the three came out in the measured order. From the stack with no layer, which wasn't the check's zero, they were 0.20 V off. The measured values were interpolated or scaled from other doses, and the other elements and quantities are unchecked at this one. No measured shift was compared for Pm.", "limits": "There is no silicon channel, gate metal or fixed charge, and the layer was put at the interface by hand. The potentials have no explicit long-range electrostatics. PET-MAD's energies favour large dipoles more than r²SCAN's do, so it probably exaggerates differences between layers. The slab's free faces can set its gap. The melt's height is fixed by an assumed volume for each oxide, which the added thickness mostly repeats.", "note": "This is one small glass. Its step scatters from glass to glass by 0.6 to 1.2 V, depending on the layer, so only the mean of many is a prediction. A state's shares are as our DFT code divides it among the atoms, and another division would give other shares.", "caution": "Some of these results are doubtful; see the notes after them.", "zero_of_the_shifts": "The blank only adds HfO₂ to HfO₂, which should shift nothing, yet its vacuum step lies 0.41 ± 0.05 V from that of the stack with no layer, for an unknown cause. So the zero of these shifts is unsure by about that much, and those from the blank were mostly more negative than the measured ones.", "threshold_shift_of_all_cells_V": {"mean": -0.833, "standard_error": 0.078, "cells": 128, "mean_from_the_stack_with_no_layer": -0.423}, "r2SCAN": {"vacuum_step_hafnia_less_silica_eV": -1.496, "slab_gap_eV": 4.093, "highest_filled_state_shares": {"O": 0.95, "Si": 0.03, "Hf": 0.0, "Pm": 0.02}, "lowest_empty_state_shares": {"O": 0.4, "Si": 0.0, "Hf": 0.56, "Pm": 0.04}, "threshold_shift_V": -0.298, "largest_force_left_eV_per_angstrom": 0.375, "dopants": {"Pm": {"effective_coordination_number": 5.22, "oxygen_bond_angstrom": 2.386, "share_of_its_oxygens_on_Si": 0.58, "share_of_its_oxygens_on_Hf": 0.48}}, "Si_O_Si_bridges": 36, "oxygens_on_one_Si": 24, "O_O_bonds": 0}, "structure_from_the_learned_potentials": {"cell_angstrom": [10.5, 10.5, 31.0], "elements": "O O O O O O O O O O Si O O Si O Si O Si Si Si O O Si O Si Si O O O O O O O O O Si Si Si Si O O O O Si Si Si Si O O O O O O Si O Si Si Si O Si Si O O O Si O O O O O O O O O Hf O O Hf O O O O Hf Hf O Hf Hf O O O O O O O Hf Hf Hf O O O Hf O O O O Hf O O O O O Hf Hf O O O O Hf O O O Hf Hf O O Hf Hf O O O Hf O Hf O O Hf Hf O Hf O Hf O O O O Pm O Pm O Pm O O O O Pm O O O Pm O Pm O Pm O O Pm Pm O O Pm Pm O Pm O", "tags": "111111010110011001101100110001111110100000001100101011010100010101000000212212122222111121121111122112211112221212222211212122112222211111212211111111111111111111111111111111", "positions_angstrom": [[4.297, 5.749, 10.603], [10.268, 8.615, 12.905], [7.572, 5.898, 14.081], [1.577, 0.326, 10.009], [1.395, 5.976, 9.757], [1.887, 2.415, 18.529], [4.453, 9.65, 6.846], [1.493, 10.412, 12.591], [8.537, 1.467, 6.398], [10.226, 4.308, 10.782], [6.066, 2.968, 13.941], [7.376, 3.233, 5.085], [0.946, 4.693, 7.087], [5.114, 10.426, 14.0], [5.952, 10.488, 10.631], [6.876, 3.673, 9.008], [5.668, 2.308, 6.61], [6.014, 9.178, 11.581], [1.917, 1.081, 11.44], [7.638, 4.477, 6.126], [7.332, 4.523, 10.284], [7.005, 2.088, 9.503], [7.037, 1.801, 5.87], [3.736, 7.984, 8.906], [0.959, 1.111, 18.752], [0.078, 10.339, 9.556], [4.227, 7.091, 6.499], [0.634, 2.072, 6.678], [2.06, 8.692, 6.98], [9.362, 0.46, 13.495], [4.83, 4.049, 13.852], [7.305, 8.852, 12.442], [6.166, 9.704, 15.003], [9.778, 10.39, 10.985], [10.04, 6.436, 14.018], [10.15, 5.696, 7.11], [8.992, 5.286, 14.598], [1.544, 3.213, 7.416], [5.978, 0.838, 9.257], [6.539, 0.26, 5.493], [0.088, 8.867, 8.812], [5.784, 6.479, 8.475], [7.687, 3.846, 7.624], [4.573, 2.698, 7.736], [0.189, 7.045, 12.628], [4.756, 6.96, 9.655], [0.469, 8.68, 7.23], [9.09, 5.178, 5.985], [1.77, 6.875, 12.75], [5.279, 3.87, 8.65], [9.852, 6.742, 11.265], [10.352, 9.984, 6.454], [3.312, 1.751, 11.804], [10.352, 10.188, 12.518], [9.738, 0.863, 8.585], [0.573, 10.331, 16.293], [5.798, 6.813, 6.868], [10.338, 5.736, 10.025], [4.536, 1.378, 8.692], [9.944, 0.983, 6.984], [3.575, 8.362, 7.316], [9.628, 8.018, 21.917], [6.461, 5.6, 6.039], [3.666, 0.058, 14.723], [6.073, 9.755, 6.71], [5.553, 1.431, 13.68], [9.519, 5.755, 8.604], [6.605, 8.215, 6.558], [3.15, 3.108, 7.075], [6.627, 10.364, 8.125], [1.504, 2.949, 9.004], [10.481, 7.232, 6.713], [4.556, 1.358, 24.098], [4.566, 7.188, 20.467], [1.054, 8.08, 25.487], [1.051, 9.334, 23.904], [8.797, 8.989, 19.526], [6.302, 5.495, 24.387], [7.839, 7.7, 16.522], [1.056, 6.608, 24.1], [6.302, 4.12, 25.857], [8.05, 9.336, 23.904], [9.803, 5.497, 24.387], [4.555, 2.828, 25.489], [1.152, 4.978, 20.227], [6.015, 5.964, 19.67], [8.297, 0.05, 18.352], [6.838, 8.082, 21.668], [8.053, 6.611, 24.097], [6.576, 9.777, 17.73], [3.135, 2.806, 21.226], [1.056, 4.082, 23.907], [4.127, 9.759, 20.276], [5.814, 2.686, 21.516], [1.223, 6.516, 21.646], [1.165, 9.6, 21.678], [4.488, 4.19, 21.857], [2.805, 1.68, 25.915], [2.803, 4.121, 25.866], [9.948, 5.449, 22.263], [7.007, 2.656, 19.743], [9.798, 1.682, 25.914], [2.805, 6.932, 25.915], [5.984, 10.46, 22.171], [9.435, 10.123, 16.57], [5.801, 8.235, 16.572], [4.408, 4.698, 19.925], [6.303, 9.372, 25.863], [8.054, 1.363, 24.089], [4.553, 6.61, 24.096], [2.82, 0.194, 22.299], [9.801, 0.246, 24.388], [8.22, 6.557, 21.814], [6.302, 6.929, 25.914], [9.803, 6.931, 25.913], [4.559, 9.335, 23.902], [4.55, 4.083, 23.906], [2.803, 0.246, 24.387], [6.31, 5.457, 22.01], [9.862, 0.171, 22.246], [1.052, 1.358, 24.104], [4.649, 8.648, 21.836], [4.555, 8.079, 25.487], [1.13, 7.948, 20.155], [2.804, 9.373, 25.856], [8.053, 2.83, 25.483], [4.424, 1.148, 21.16], [7.378, 1.843, 17.825], [8.053, 4.088, 23.901], [6.308, 1.679, 25.912], [8.052, 8.08, 25.488], [9.802, 4.123, 25.859], [6.306, 0.243, 24.387], [2.818, 5.413, 22.306], [9.94, 1.521, 18.369], [2.62, 4.135, 19.195], [8.145, 9.688, 21.501], [6.545, 4.312, 18.622], [1.053, 2.831, 25.492], [5.017, 1.7, 19.326], [2.804, 5.493, 24.392], [9.798, 9.373, 25.86], [6.752, 3.052, 15.406], [0.798, 1.288, 15.6], [7.748, 0.72, 20.227], [3.146, 7.972, 18.763], [8.056, 6.289, 19.837], [9.034, 2.677, 16.201], [2.909, 5.443, 17.782], [8.423, 8.782, 14.474], [4.805, 9.448, 12.716], [9.178, 5.127, 16.237], [2.571, 8.074, 22.159], [0.866, 2.245, 11.893], [4.953, 0.964, 17.235], [9.413, 3.804, 14.04], [1.059, 8.974, 15.558], [5.651, 7.833, 10.746], [4.976, 4.812, 16.334], [5.486, 6.81, 17.961], [2.856, 8.235, 14.326], [8.671, 3.332, 20.612], [9.043, 2.696, 11.735], [4.683, 7.049, 15.268], [1.084, 0.585, 20.27], [9.259, 7.068, 18.074], [2.305, 4.161, 10.669], [7.0, 3.324, 12.686], [1.381, 10.356, 17.759], [2.673, 2.142, 14.314], [10.489, 3.016, 21.621], [3.836, 2.787, 16.159], [6.291, 5.517, 12.125], [4.071, 9.159, 17.075]]}, "structure_after_r2SCAN": {"cell_angstrom": [10.5, 10.5, 31.0], "elements": "O O O O O O O O O O Si O O Si O Si O Si Si Si O O Si O Si Si O O O O O O O O O Si Si Si Si O O O O Si Si Si Si O O O O O O Si O Si Si Si O Si Si O O O Si O O O O O O O O O Hf O O Hf O O O O Hf Hf O Hf Hf O O O O O O O Hf Hf Hf O O O Hf O O O O Hf O O O O O Hf Hf O O O O Hf O O O Hf Hf O O Hf Hf O O O Hf O Hf O O Hf Hf O Hf O Hf O O O O Pm O Pm O Pm O O O O Pm O O O Pm O Pm O Pm O O Pm Pm O O Pm Pm O Pm O", "tags": "111111010110011001101100110001111110100000001100101011010100010101000000212212122222111121121111122112211112221212222211212122112222211111212211111111111111111111111111111111", "positions_angstrom": [[4.109, 5.613, 10.462], [9.856, 8.674, 12.99], [6.916, 5.531, 14.096], [1.456, 0.312, 10.055], [1.321, 6.047, 9.852], [0.905, 2.51, 18.12], [4.453, 9.65, 6.846], [1.146, 10.412, 12.615], [8.537, 1.467, 6.398], [10.18, 4.404, 10.871], [5.742, 2.756, 13.468], [7.376, 3.233, 5.085], [0.946, 4.693, 7.087], [4.797, 10.399, 13.684], [5.822, 10.376, 10.536], [6.876, 3.673, 9.008], [5.668, 2.308, 6.61], [5.769, 9.072, 11.486], [1.7, 1.055, 11.482], [7.638, 4.477, 6.126], [7.339, 4.561, 10.246], [7.006, 2.084, 9.536], [7.037, 1.801, 5.87], [3.736, 7.984, 8.906], [0.139, 1.119, 18.373], [-0.013, 10.308, 9.56], [4.227, 7.091, 6.499], [0.634, 2.072, 6.678], [2.06, 8.692, 6.98], [8.976, 0.641, 13.306], [4.515, 3.842, 13.383], [7.034, 8.812, 12.382], [5.765, 9.663, 14.769], [9.578, 10.329, 10.912], [9.284, 6.476, 13.916], [10.15, 5.696, 7.11], [8.447, 5.148, 14.505], [1.544, 3.213, 7.416], [5.978, 0.838, 9.257], [6.539, 0.26, 5.493], [0.088, 8.867, 8.812], [5.784, 6.479, 8.475], [7.687, 3.846, 7.624], [4.573, 2.698, 7.736], [-0.266, 7.088, 12.686], [4.659, 6.859, 9.597], [0.469, 8.68, 7.23], [9.09, 5.178, 5.985], [1.279, 6.837, 12.95], [5.279, 3.87, 8.65], [9.631, 6.86, 11.192], [10.352, 9.984, 6.454], [3.077, 1.695, 11.917], [9.988, 10.222, 12.495], [9.738, 0.863, 8.585], [0.091, 10.19, 16.033], [5.798, 6.813, 6.868], [10.254, 5.813, 10.063], [4.536, 1.378, 8.692], [9.944, 0.983, 6.984], [3.575, 8.362, 7.316], [8.829, 7.558, 21.329], [6.461, 5.6, 6.039], [3.41, 0.276, 14.449], [6.073, 9.755, 6.71], [5.51, 1.197, 13.129], [9.519, 5.755, 8.604], [6.605, 8.215, 6.558], [3.15, 3.108, 7.075], [6.627, 10.364, 8.125], [1.504, 2.949, 9.004], [10.481, 7.232, 6.713], [3.565, 1.038, 23.465], [3.568, 7.006, 19.728], [0.063, 7.76, 24.854], [0.06, 9.013, 23.271], [8.01, 8.786, 19.118], [5.312, 5.175, 23.754], [7.299, 7.588, 16.283], [0.065, 6.288, 23.466], [5.311, 3.8, 25.224], [7.059, 9.015, 23.271], [8.813, 5.177, 23.754], [3.565, 2.508, 24.856], [0.186, 4.938, 19.517], [5.054, 5.711, 19.104], [7.572, -0.181, 17.902], [5.911, 7.773, 21.024], [7.062, 6.291, 23.464], [5.819, 9.586, 17.436], [2.196, 2.448, 20.862], [0.066, 3.762, 23.274], [3.092, 9.545, 19.677], [4.88, 2.502, 20.906], [0.191, 6.382, 21.03], [0.184, 9.414, 21.059], [3.43, 3.931, 21.202], [1.815, 1.36, 25.282], [1.812, 3.801, 25.232], [8.998, 5.086, 21.65], [6.24, 2.447, 19.292], [8.808, 1.362, 25.281], [1.815, 6.612, 25.282], [5.033, 10.181, 21.549], [8.94, 9.947, 16.167], [5.232, 8.038, 16.2], [3.297, 4.511, 19.246], [5.312, 9.052, 25.23], [7.063, 1.043, 23.456], [3.563, 6.29, 23.463], [1.878, -0.142, 21.699], [8.81, -0.074, 23.755], [7.266, 6.215, 21.216], [5.312, 6.609, 25.281], [8.813, 6.611, 25.28], [3.569, 9.014, 23.269], [3.56, 3.763, 23.273], [1.812, -0.074, 23.754], [5.324, 5.196, 21.351], [8.879, -0.244, 21.664], [0.062, 1.038, 23.471], [3.611, 8.37, 21.166], [3.564, 7.759, 24.854], [0.171, 7.862, 19.468], [1.813, 9.052, 25.223], [7.063, 2.51, 24.85], [3.527, 0.904, 20.579], [6.666, 1.615, 17.32], [7.063, 3.767, 23.268], [5.317, 1.358, 25.279], [7.062, 7.76, 24.855], [8.811, 3.803, 25.226], [5.315, -0.077, 23.754], [1.748, 5.103, 21.677], [9.145, 1.356, 17.828], [1.628, 4.376, 18.245], [7.137, 9.426, 20.942], [5.603, 4.028, 18.128], [0.063, 2.511, 24.858], [4.168, 1.384, 18.774], [1.814, 5.173, 23.759], [8.808, 9.053, 25.226], [6.286, 2.802, 15.003], [0.366, 1.135, 15.344], [6.872, 0.494, 19.708], [2.156, 8.089, 18.053], [7.135, 6.019, 19.251], [8.472, 2.408, 15.816], [1.517, 5.976, 17.2], [7.958, 8.699, 14.379], [4.433, 9.336, 12.491], [8.628, 4.868, 16.121], [1.584, 7.797, 21.53], [0.691, 2.279, 11.921], [4.488, 0.854, 16.708], [9.033, 3.759, 13.852], [0.734, 8.844, 15.48], [5.511, 7.641, 10.767], [4.866, 4.662, 15.701], [4.737, 6.473, 17.32], [2.533, 8.324, 14.149], [7.948, 3.043, 20.012], [8.884, 2.789, 11.681], [4.319, 6.966, 14.701], [0.098, 0.682, 19.919], [8.688, 6.833, 17.883], [2.09, 4.162, 10.697], [6.765, 3.245, 12.356], [0.758, 10.314, 17.562], [2.115, 2.142, 14.174], [9.964, 3.007, 20.934], [3.241, 3.046, 15.92], [5.984, 5.359, 11.96], [3.467, 9.013, 16.436]]}, "notes_on_the_results": {"known_limit": "Where our DFT code holds a lanthanide's 4f shell in the core, it uses pslibrary's PAW files with an added f projector. That projector was set by agreement with VASP, so a repeat in VASP isn't wholly independent. "}, "run_times": ["melt and quench of 2 cells with the learned potential PET-MAD, 64 runs (174 atoms): 4,081 to 6,000 s each on 4 vCPUs (AMD EPYC).", "r²SCAN relaxation in our DFT code, 128 runs (174 atoms): 169 to 997 s each on 16 vCPUs (AMD EPYC, Intel Xeon).", "HSE06 single point in our DFT code, 4 runs (174 atoms): 548 to 1,548 s each on 16 vCPUs (AMD EPYC, Intel Xeon)."]}